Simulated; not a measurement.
{"formula": "CaMgAu2Sb2", "space_group": "Pm", "property": "Mössbauer parameters", "of": {"nucleus": "121Sb"}, "method": {"name": "r²SCAN", "program": "dft", "known_error": "In our tests its isomer shifts missed 16 measured ones by 0.5 mm/s on average, and its quadrupole couplings missed 83 measured ones of various elements, three of them Sb's, by 10% in the median."}, "notes": ["The parameters are for atoms at rest. Velocities are for the γ ray of 37.13 keV. The coupling is eQVzz, for the ground level's tabulated quadrupole moment Q of −543 mb (Stone, IAEA, INDC(NDS)-0833, 2021). A site's number counts its element's sites in the structure's order.", "The isomer shift is against InSb, from the density at the nucleus by a straight line that is fitted to the measured shifts of 16 sites. In our tests that line put InSb itself at +0.47 mm/s, and not at zero. How well it ranks similar crystals hasn't been tested.", "Spin–orbit coupling is left out, which can move the gradients at and beside Au and Sb. In our tests it moved some heavy elements' by next to nothing, and Bi's in Bi₂Se₃ by over half."], "caution": "Some of these results are doubtful; see the notes after them.", "structure": {"cell": {"a": 9.394, "b": 4.68, "c": 14.032, "beta": 109.18}, "sites": [["Ca", "1a", 0, 0, 0], ["Ca", "1a", 0.2491, 0, 0.4975], ["Ca", "1a", 0.507, 0, 0.9969], ["Ca", "1b", 0.1249, 0.5, 0.7411], ["Mg", "1a", 0.7461, 0, 0.4923], ["Mg", "1b", 0.3761, 0.5, 0.2471], ["Mg", "1b", 0.6455, 0.5, 0.7481], ["Mg", "1b", 0.8765, 0.5, 0.2513], ["Au", "1a", 0.1909, 0, 0.8736], ["Au", "1a", 0.4437, 0, 0.3657], ["Au", "1a", 0.6878, 0, 0.859], ["Au", "1a", 0.9247, 0, 0.3684], ["Au", "1b", 0.0707, 0.5, 0.138], ["Au", "1b", 0.3494, 0.5, 0.6326], ["Au", "1b", 0.5714, 0.5, 0.134], ["Au", "1b", 0.7997, 0.5, 0.609], ["Sb", "1a", 0.1265, 0, 0.2518], ["Sb", "1a", 0.381, 0, 0.7471], ["Sb", "1a", 0.6263, 0, 0.2467], ["Sb", "1a", 0.8743, 0, 0.7389], ["Sb", "1b", 0.2533, 0.5, 0.0016], ["Sb", "1b", 0.4997, 0.5, 0.4898], ["Sb", "1b", 0.7538, 0.5, 0.9971], ["Sb", "1b", 0.9968, 0.5, 0.4929]], "relaxed_in": "r²SCAN", "starting_structure": "a calculated one from the Open Quantum Materials Database"}, "values": {"sites": {"Sb1": {"isomer_shift_mm_per_s": 0.31, "quadrupole_coupling_mm_per_s": 6.05, "Vzz_1e21_V_per_m2": -13.8, "asymmetry": 0.1, "Vzz_axis": "at 57° to its shortest bond (to Au)"}, "Sb2": {"isomer_shift_mm_per_s": 0.61, "quadrupole_coupling_mm_per_s": 3.62, "Vzz_1e21_V_per_m2": -8.26, "asymmetry": 0.12, "Vzz_axis": "at 40° to its shortest bond (to Au)"}, "Sb3": {"isomer_shift_mm_per_s": 0.51, "quadrupole_coupling_mm_per_s": 3.08, "Vzz_1e21_V_per_m2": -7.02, "asymmetry": 0.49, "Vzz_axis": "at 52° to its shortest bond (to Au)"}, "Sb4": {"isomer_shift_mm_per_s": 0.34, "quadrupole_coupling_mm_per_s": -1.57, "Vzz_1e21_V_per_m2": 3.59, "asymmetry": 0.25, "Vzz_axis": "at 88° to its shortest bond (to Au)"}, "Sb5": {"isomer_shift_mm_per_s": 0.44, "quadrupole_coupling_mm_per_s": -3.43, "Vzz_1e21_V_per_m2": 7.83, "asymmetry": 0.65, "Vzz_axis": "at 54° to its shortest bond (to Au)"}, "Sb6": {"isomer_shift_mm_per_s": 0.51, "quadrupole_coupling_mm_per_s": -2.78, "Vzz_1e21_V_per_m2": 6.34, "asymmetry": 0.35, "Vzz_axis": "at 66° to its shortest bond (to Au)"}, "Sb7": {"isomer_shift_mm_per_s": 0.29, "quadrupole_coupling_mm_per_s": -6.53, "Vzz_1e21_V_per_m2": 14.9, "asymmetry": 0.07, "Vzz_axis": "towards a neighbouring Mg"}, "Sb8": {"isomer_shift_mm_per_s": 0.35, "quadrupole_coupling_mm_per_s": 0.61, "Vzz_1e21_V_per_m2": -1.38, "asymmetry": 0.02, "Vzz_axis": "at 44° to its shortest bond (to Au)"}}, "mean_isomer_shift_mm_per_s": 0.42}, "ground_state": {"method": "r²SCAN", "program": "dft", "energy_above_hull_meV_per_atom": 11, "magnetic_order": "none"}, "notes_on_the_results": {"notes": ["At Sb8, a coarser mesh of k-points changes the quadrupole coupling by 0.04 mm/s.", "By Löwdin's projections, Sb1's valence shell holds 1.75 s and 4.09 p electrons, of which the p orbital along the axis of Vzz holds 1.39 electrons, and the two across it 1.35 each on average; Sb2's valence shell holds 1.69 s and 3.99 p electrons, of which the p orbital along the axis of Vzz holds 1.36 electrons, and the two across it 1.32 each on average; Sb7's valence shell holds 1.71 s and 4.09 p electrons, of which the p orbital along the axis of Vzz holds 1.34 electrons, and the two across it 1.38 each on average. These counts move charge from anions to cations, so they compare only between sites with like neighbours, and to about 0.03 electron. In our tests an imbalance of under 0.2 electron followed the gradient poorly. In a few test crystals an s electron was worth about −19 mm/s of shift, and a p electron +1."]}, "run_times": {"this_property": ["r²SCAN single point with electric field gradients, 2 runs (24 atoms): 34 s (168 k-points) and 4.9 min (336 k-points) on 16 vCPUs.", "r²SCAN single point (24 atoms, 168 k-points): 2.6 min on 16 vCPUs (Intel Xeon).", "Together these used 2.1 vCPU-hours."]}}